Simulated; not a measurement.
{"material": "Rh(111) on TiSi₂(001) (C49 structure)", "family": "metal films on ceramics with which they would react", "design": {"metal": "Rh(111)", "substrate": "C49-TiSi2(001)"}, "interface": "Rh(111) on TiSi₂(001) (C49 structure)", "metal_structure": "fcc", "model": "A clean film on a clean face, at 0 K. It is strained to a common cell with at least six of its atoms to a layer, and never to a smaller one or a multiple of that, even where the two lattices match, so it usually meets the face at many different sites. The work of adhesion is the work to part them, or twice the metal's surface energy if that is less. The contact angle follows from it by the Young–Dupré equation.", "method": "r²SCAN+rVV10 with PAW at 450 eV, in the DFT code. The learned potential PET-MAD searched for the face's reconstruction and the film's placing, and DFT relaxed the lowest that it found, with the ceramic's lower half held and the film's outer layers rigid. There is no dipole correction. Each material's crystal and surface energy, and an insulator's band edges, were calculated once beforehand, and aren't among this design's timed runs.", "check_against_measurements": {"summary": "This method failed its check. On 45 pairs that would react, changes in the work of adhesion were 1.3 J/m² from those of liquid drops, mostly read at second hand, where 0.45 was allowed and predicting none gives 0.94. Under half of the large changes had the right sign. The drops' works were divided by 0.78, for temperature. A real drop lies on the products of its reaction, while this film lies on the unreacted crystal. The angle was not scored, and the height and any barrier are unchecked.", "properties": {}}, "work_of_adhesion_J_per_m2": 4.85, "work_to_part_J_per_m2": 4.85, "work_to_part_before_sides_relax_J_per_m2": 5.4, "work_to_part_by_PET_MAD_J_per_m2": 4.44, "given_back_as_sides_relax_J_per_m2": {"film": 0.31, "ceramic": 0.24}, "contact_angle_degrees": 35, "metal_surface_energy_J_per_m2": 2.67, "ceramic_surface_energy_mean_of_both_faces_J_per_m2": 1.88, "first_layer_above_highest_ceramic_atom_angstrom": 1.81, "first_layer_to_nearest_ceramic_atom": {"Rh–Ti": {"least_angstrom": 2.44, "mean_angstrom": 3.01, "film_atoms": 12, "film_atoms_near_the_least": 8, "near_means_within_angstrom": 0.35}, "Rh–Si": {"least_angstrom": 2.27, "mean_angstrom": 2.4, "film_atoms": 12, "film_atoms_near_the_least": 12, "near_means_within_angstrom": 0.35}}, "in_the_top_angstrom_of_a_cell_of_the_bare_face": "2 Si and 1 Ti", "area_angstrom2": 71.1, "film_principal_strains": [0.0103, -0.0556], "angle_as_laid_between_film_shortest_in_plane_bond_and_face_shortest_repeat_degrees": 0.0, "k_mesh": [4, 3, 1], "crystals": ["TiSi₂ is indexed in Cmcm, with a = 3.521 Å, b = 13.469 Å, c = 3.562 Å, as DFT relaxed it. It started from the Materials Project's entry mp-1077503, which PET-MAD relaxed first."], "structure_relaxed_by_PET_MAD": {"cell_angstrom": [[-6.07, 3.407, 0.0], [-2.672, -10.221, 0.0], [0.0, 0.0, 28.739]], "elements": ["Ti", "Ti", "Ti", "Si", "Si", "Si", "Si", "Si", "Si", "Ti", "Ti", "Ti", "Si", "Si", "Si", "Si", "Si", "Si", "Ti", "Ti", "Ti", "Si", "Si", "Si", "Si", "Si", "Si", "Ti", "Ti", "Ti", "Si", "Si", "Si", "Si", "Si", "Si", "Ti", "Ti", "Ti", "Si", "Si", "Si", "Si", "Si", "Si", "Ti", "Ti", "Ti", "Si", "Si", "Si", "Si", "Si", "Si", "Rh", "Rh", "Rh", "Rh", "Rh", "Rh", "Rh", "Rh", "Rh", "Rh", "Rh", "Rh", "Rh", "Rh", "Rh", "Rh", "Rh", "Rh", "Rh", "Rh", "Rh", "Rh", "Rh", "Rh", "Rh", "Rh", "Rh", "Rh", "Rh", "Rh", "Rh", "Rh", "Rh", "Rh", "Rh", "Rh", "Rh", "Rh", "Rh", "Rh", "Rh", "Rh", "Rh", "Rh", "Rh", "Rh", "Rh", "Rh"], "positions_angstrom": [[-3.101, -6.47, 5.693], [-2.21, -3.063, 5.693], [-1.319, 0.344, 5.693], [-7.696, -5.268, 5.5], [-6.806, -1.861, 5.5], [-5.915, 1.546, 5.5], [-4.594, -4.26, 5.622], [-3.703, -0.853, 5.622], [-5.485, -7.667, 5.622], [-6.545, -3.749, 7.372], [-5.654, -0.342, 7.372], [-7.436, -7.156, 7.372], [-2.084, -4.915, 7.392], [-1.193, -1.508, 7.392], [-2.975, -8.322, 7.392], [-5.048, -5.961, 7.321], [-4.157, -2.554, 7.321], [-3.267, 0.853, 7.321], [-3.123, -6.463, 9.174], [-2.233, -3.056, 9.174], [-1.342, 0.351, 9.174], [-7.534, -5.31, 9.174], [-6.643, -1.903, 9.174], [-5.752, 1.504, 9.174], [-4.599, -4.257, 9.174], [-3.708, -0.85, 9.174], [-5.489, -7.664, 9.174], [-6.508, -3.748, 10.937], [-5.625, -0.345, 10.938], [-7.394, -7.178, 10.936], [-2.116, -4.875, 10.932], [-1.253, -1.517, 10.932], [-3.01, -8.321, 10.918], [-5.03, -5.958, 10.945], [-4.142, -2.549, 10.983], [-3.256, 0.845, 10.943], [-3.07, -6.477, 12.617], [-2.236, -3.04, 12.724], [-1.307, 0.325, 12.634], [-7.569, -5.32, 12.712], [-6.716, -1.862, 12.753], [-5.84, 1.539, 12.747], [-4.61, -4.28, 12.765], [-3.728, -0.803, 12.781], [-5.432, -7.684, 12.713], [-6.549, -3.792, 14.447], [-5.729, -0.256, 14.498], [-7.311, -7.192, 14.41], [-2.249, -5.021, 14.598], [-1.159, -1.357, 14.725], [-2.858, -8.416, 14.663], [-4.645, -6.19, 14.615], [-4.339, -2.464, 14.503], [-2.808, 0.828, 14.65], [-10.277, -4.653, 16.479], [-8.467, -6.68, 16.515], [-6.68, -8.672, 16.464], [-10.914, -7.257, 16.635], [-9.079, -9.273, 16.721], [-7.243, -11.266, 16.553], [-11.403, -9.851, 15.903], [-9.675, -11.869, 16.496], [-7.857, -13.762, 16.585], [-12.205, -12.322, 16.627], [-7.752, -4.129, 16.637], [-5.994, -6.063, 16.444], [-10.597, -3.224, 18.848], [-8.799, -5.212, 18.875], [-6.988, -7.201, 18.816], [-11.262, -5.768, 18.865], [-9.461, -7.754, 18.898], [-7.649, -9.759, 18.869], [-11.914, -8.358, 18.858], [-10.135, -10.338, 18.819], [-8.311, -12.318, 18.847], [-12.58, -10.894, 18.875], [-10.79, -12.883, 18.868], [-6.314, -4.654, 18.845], [-4.901, -5.155, 21.052], [-9.17, -3.736, 21.052], [-7.37, -5.723, 21.052], [-5.569, -7.71, 21.052], [-9.838, -6.291, 21.052], [-8.038, -8.278, 21.052], [-6.237, -10.265, 21.052], [-10.506, -8.846, 21.052], [-8.706, -10.833, 21.052], [-6.905, -12.821, 21.052], [-11.174, -11.401, 21.052], [-9.374, -13.388, 21.052], [-10.216, -4.776, 23.239], [-8.415, -6.764, 23.239], [-6.614, -8.751, 23.239], [-10.884, -7.332, 23.239], [-9.083, -9.319, 23.239], [-7.283, -11.306, 23.239], [-11.552, -9.887, 23.239], [-9.751, -11.874, 23.239], [-7.951, -13.862, 23.239], [-12.22, -12.442, 23.239], [-7.747, -4.209, 23.239], [-5.946, -6.196, 23.239]]}, "structure_relaxed_by_DFT": {"cell_angstrom": [[-6.07, 3.407, 0.0], [-2.672, -10.221, 0.0], [0.0, 0.0, 28.739]], "elements": ["Ti", "Ti", "Ti", "Si", "Si", "Si", "Si", "Si", "Si", "Ti", "Ti", "Ti", "Si", "Si", "Si", "Si", "Si", "Si", "Ti", "Ti", "Ti", "Si", "Si", "Si", "Si", "Si", "Si", "Ti", "Ti", "Ti", "Si", "Si", "Si", "Si", "Si", "Si", "Ti", "Ti", "Ti", "Si", "Si", "Si", "Si", "Si", "Si", "Ti", "Ti", "Ti", "Si", "Si", "Si", "Si", "Si", "Si", "Rh", "Rh", "Rh", "Rh", "Rh", "Rh", "Rh", "Rh", "Rh", "Rh", "Rh", "Rh", "Rh", "Rh", "Rh", "Rh", "Rh", "Rh", "Rh", "Rh", "Rh", "Rh", "Rh", "Rh", "Rh", "Rh", "Rh", "Rh", "Rh", "Rh", "Rh", "Rh", "Rh", "Rh", "Rh", "Rh", "Rh", "Rh", "Rh", "Rh", "Rh", "Rh", "Rh", "Rh", "Rh", "Rh", "Rh", "Rh"], "positions_angstrom": [[-3.101, -6.47, 5.693], [-2.21, -3.063, 5.693], [-1.319, 0.344, 5.693], [-7.696, -5.268, 5.5], [-6.806, -1.861, 5.5], [-5.915, 1.546, 5.5], [-4.594, -4.26, 5.622], [-3.703, -0.853, 5.622], [-5.485, -7.667, 5.622], [-6.545, -3.749, 7.372], [-5.654, -0.342, 7.372], [-7.436, -7.156, 7.372], [-2.084, -4.915, 7.392], [-1.193, -1.508, 7.392], [-2.975, -8.322, 7.392], [-5.048, -5.961, 7.321], [-4.157, -2.554, 7.321], [-3.267, 0.853, 7.321], [-3.123, -6.463, 9.174], [-2.233, -3.056, 9.174], [-1.342, 0.351, 9.174], [-7.534, -5.31, 9.174], [-6.643, -1.903, 9.174], [-5.752, 1.504, 9.174], [-4.599, -4.257, 9.174], [-3.708, -0.85, 9.174], [-5.489, -7.664, 9.174], [-6.522, -3.749, 10.951], [-5.643, -0.341, 10.956], [-7.407, -7.172, 10.95], [-2.1, -4.885, 10.951], [-1.224, -1.519, 10.951], [-2.985, -8.328, 10.932], [-5.024, -5.964, 10.968], [-4.142, -2.553, 10.996], [-3.256, 0.85, 10.965], [-3.066, -6.482, 12.656], [-2.236, -3.046, 12.766], [-1.313, 0.332, 12.669], [-7.563, -5.324, 12.733], [-6.721, -1.879, 12.786], [-5.829, 1.543, 12.771], [-4.618, -4.293, 12.802], [-3.729, -0.798, 12.806], [-5.421, -7.678, 12.762], [-6.553, -3.815, 14.48], [-5.737, -0.254, 14.501], [-7.325, -7.191, 14.451], [-2.26, -5.035, 14.63], [-1.171, -1.364, 14.742], [-2.896, -8.394, 14.66], [-4.696, -6.152, 14.637], [-4.36, -2.46, 14.529], [-2.822, 0.834, 14.695], [-10.261, -4.661, 16.526], [-8.458, -6.677, 16.551], [-6.662, -8.664, 16.556], [-10.911, -7.255, 16.673], [-9.075, -9.284, 16.724], [-7.261, -11.249, 16.597], [-11.427, -9.853, 15.946], [-9.686, -11.874, 16.54], [-7.866, -13.763, 16.636], [-12.212, -12.339, 16.668], [-7.749, -4.133, 16.675], [-5.985, -6.066, 16.536], [-10.585, -3.218, 18.864], [-8.791, -5.214, 18.883], [-6.973, -7.196, 18.857], [-11.246, -5.776, 18.88], [-9.446, -7.748, 18.896], [-7.644, -9.754, 18.876], [-11.901, -8.358, 18.883], [-10.122, -10.326, 18.844], [-8.3, -12.314, 18.855], [-12.561, -10.892, 18.893], [-10.782, -12.885, 18.875], [-6.302, -4.638, 18.871], [-4.887, -5.162, 21.066], [-9.157, -3.742, 21.066], [-7.356, -5.73, 21.066], [-5.555, -7.717, 21.066], [-9.825, -6.298, 21.066], [-8.024, -8.285, 21.066], [-6.223, -10.272, 21.066], [-10.493, -8.853, 21.066], [-8.692, -10.84, 21.066], [-6.891, -12.827, 21.066], [-11.161, -11.408, 21.066], [-9.36, -13.395, 21.066], [-10.202, -4.783, 23.253], [-8.402, -6.771, 23.253], [-6.601, -8.758, 23.253], [-10.87, -7.338, 23.253], [-9.07, -9.326, 23.253], [-7.269, -11.313, 23.253], [-11.538, -9.894, 23.253], [-9.738, -11.881, 23.253], [-7.937, -13.868, 23.253], [-12.206, -12.449, 23.253], [-7.734, -4.216, 23.253], [-5.933, -6.203, 23.253]]}, "notes_on_the_results": {"warnings": ["The ceramic itself would cleave for less than the work of adhesion, at 3.76 J/m².", "By PET-MAD's energies of known phases, these two would react, by 0.63 eV an atom. This is their contact before any new phase has grown."]}, "run_times": ["search of a film's placings with PET-MAD (102 atoms): 96 s on 16 vCPUs (AMD EPYC).", "r²SCAN+rVV10 relaxation of a slab, 5 runs (48 to 102 atoms): 26 to 733 s each on 16 vCPUs (AMD EPYC, Intel Xeon)."]}